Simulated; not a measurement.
{"formula": "NaBaRh4P4", "space_group": "Cmmm", "property": "orbital make-up of the electronic states", "method": {"name": "r²SCAN, with Löwdin's projections of the states", "program": "our DFT code", "known_error": "In our tests on 61 crystals, our DFT code and VASP agreed within 0.05 eV on a centre and 1 point on a share nine times in ten, but another choice of orbitals often changes a share by 10 to 60% of itself, and typically moves a centre by 0.1 eV, or by 0.3 for an early metal's d and 0.7 for a metal's p."}, "notes": ["Our DFT code projects the states on free atoms' orbitals, made orthogonal by Löwdin's method, and our own script averages over energy, so counts and shares are approximate.", "A shell's centre is the mean energy of the middle 80% of its filled states, over all its element's atoms, and its marks are the means around their 10% and 90% points. Its count includes its share of the bonds, so a formally empty shell has one too.", "Energies are from the Fermi level, and states are counted down to −12 eV, or −17 for Ba 5p and P 3p. A shell may have gaps between its marks, so its centre is a mean and needn't be a level. Weight in a distant band can pull a mark far out, and the centre too.", "Densities of states are of both spins, and are converged to about 5%, except beside narrow peaks and in dips. Those at the Fermi level are averaged over about 0.1 eV, so beside a steep edge they take in its tail.", "The rest of the states lies in shells that aren't named, such as most elements' outer s, or in no orbital, as between the atoms. Most metals' empty p shells aren't projected on, so their neighbours' counts and shares take in part of that weight.", "The empty d shell of Ba is projected on for the shares, and not for the counts.", "The d shell of Ba is wide enough to take in part of the neighbours' states, so its weight at the Fermi level can be too high.", "These states are calculated without spin–orbit coupling, which would split Ba 5p."], "structure": {"cell": {"a": 5.52, "b": 12.57, "c": 5.523}, "sites": [["Na", "2a", 0, 0, 0], ["Ba", "2c", 0.5, 0, 0.5], ["Rh", "8m", 0.25, 0.25, 0.2483], ["P", "4i", 0, 0.354, 0], ["P", "4j", 0, 0.1504, 0.5]], "relaxed_in": "r²SCAN", "starting_structure": "a calculated one, made by putting other elements into a structure from the Materials Project or the Crystallography Open Database and relaxing it with the learned potential PET-OMat"}, "values": {"filled_shells": {"Ba 5p": {"electrons_per_atom": 6.0, "centre_eV": -14.01, "lower_mark_eV": -14.2, "upper_mark_eV": -12.6}, "Rh 4d": {"electrons_per_atom": 8.2, "centre_eV": -3.99, "lower_mark_eV": -6.3, "upper_mark_eV": -1.9}, "P 3p": {"electrons_per_atom": 3.7, "centre_eV": -4.56, "lower_mark_eV": -6.6, "upper_mark_eV": -1.3}}, "states_at_the_fermi_level_per_eV_per_atom": 0.34, "mean_states_per_eV_per_atom_in_ranges_from_the_fermi_level": {"−1.5 to 0 eV": 0.26, "−0.3 to 0 eV": 0.31, "0 to 0.3 eV": 0.53, "0 to 1.5 eV": 0.65}, "shares_at_the_fermi_level_percent": {"Rh 4d": 47, "P 3p": 32, "Ba 5d": 11, "the rest": 11}, "states_at_the_fermi_level_per_eV_per_atom_of_its_element": {"Ba 5d": 0.38, "Rh 4d": 0.4, "P 3p": 0.27}}, "ground_state": {"method": "r²SCAN", "program": "our DFT code", "energy_above_hull_meV_per_atom": 0, "magnetic_order": "none"}, "notes_on_the_results": {"notes": ["Within 1.5 eV of the Fermi level the density of states, per eV and atom and averaged over about 0.1 eV, is highest (0.93) at +0.40 eV. Within 1.5 eV of the Fermi level it is lowest (0.20) at −1.25 eV."]}, "run_times": {"this_property": ["Our DFT code, r²SCAN single point with density of states, 2 runs (10 atoms, 7×7×7 k-mesh, 2,028-point k-mesh for the density of states): 31 to 45 s each on 16 vCPUs (Intel Xeon).", "Of these, the runs added for the analysis of the shells (methods run: r²SCAN) used 8.3 vCPU-minutes.", "Of these, the runs added for the analysis of the Fermi level (methods run: r²SCAN) used 12 vCPU-minutes.", "A calculation may also rest on runs that weren't added for it."]}}